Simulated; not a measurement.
{"formula": "HfZrTiNi3PdAs4", "space_group": "Pm", "property": "orbital make-up of the electronic states", "method": {"name": "r²SCAN, with Löwdin's projections of the states", "program": "our DFT code", "known_error": "In our tests on 61 crystals, our DFT code and VASP agreed within 0.05 eV on a centre and 1 point on a share nine times in ten, but another choice of orbitals often changes a share by 10 to 60% of itself, and typically moves a centre by 0.1 eV, or by 0.3 for an early metal's d and 0.7 for a metal's p."}, "notes": ["Our DFT code projects the states on free atoms' orbitals, made orthogonal by Löwdin's method, and our own script averages over energy, so counts and shares are approximate.", "A shell's centre is the mean energy of the middle 80% of its filled states, over all its element's atoms, and its marks are the means around their 10% and 90% points. Its count includes its share of the bonds, so a formally empty shell has one too.", "Energies are from the Fermi level, and states are counted down to −12 eV, or −17 for Hf 5d, Zr 4d, Ti 3d, As 4s and As 4p. A shell may have gaps between its marks, so its centre is a mean and needn't be a level. Weight in a distant band can pull a mark far out, and the centre too.", "Densities of states are of both spins, and are converged to about 5%, except beside narrow peaks and in dips. Those at the Fermi level are averaged over about 0.1 eV, so beside a steep edge they take in its tail.", "The rest of the states lies in shells that aren't named, such as most elements' outer s, or in no orbital, as between the atoms. Most metals' empty p shells aren't projected on, so their neighbours' counts and shares take in part of that weight.", "These states are calculated without spin–orbit coupling, which would split Hf 5d."], "caution": "The crystal's structure or ground state is in some doubt; see the notes after the results.", "values": {"filled_shells": {"Hf 5d": {"electrons_per_atom": 3.2, "centre_eV": -3.23, "lower_mark_eV": null, "upper_mark_eV": -0.7}, "Zr 4d": {"electrons_per_atom": 3.1, "centre_eV": -3.02, "lower_mark_eV": -7.8, "upper_mark_eV": -0.7}, "Ti 3d": {"electrons_per_atom": 3.0, "centre_eV": -2.34, "lower_mark_eV": -6.3, "upper_mark_eV": -0.6}, "Ni 3d": {"electrons_per_atom": 8.9, "centre_eV": -2.22, "lower_mark_eV": -4.0, "upper_mark_eV": -1.0}, "Pd 4d": {"electrons_per_atom": 9.1, "centre_eV": -4.22, "lower_mark_eV": -5.9, "upper_mark_eV": -2.0}, "As 4s": {"electrons_per_atom": 1.6, "centre_eV": -12.19, "lower_mark_eV": -13.2, "upper_mark_eV": -8.0}, "As 4p": {"electrons_per_atom": 3.8, "centre_eV": -4.37, "lower_mark_eV": -6.6, "upper_mark_eV": -1.4}}, "states_at_the_fermi_level_per_eV_per_atom": 0.14, "mean_states_per_eV_per_atom_in_ranges_from_the_fermi_level": {"−1.5 to 0 eV": 0.66, "−0.3 to 0 eV": 0.17, "0 to 0.3 eV": 0.52, "0 to 1.5 eV": 0.59}, "shares_at_the_fermi_level_percent": {"Ni 3d": 26, "Ti 3d": 22, "As 4p": 15, "Zr 4d": 13, "Hf 5d": 13, "Pd 4d": 5, "As 4s": 1, "the rest": 4}, "states_at_the_fermi_level_per_eV_per_atom_of_its_element": {"Hf 5d": 0.2, "Zr 4d": 0.21, "Ti 3d": 0.35, "Ni 3d": 0.14, "Pd 4d": 0.071, "As 4s": 0.004, "As 4p": 0.058}}, "structure": {"cell": {"a": 6.347, "b": 3.772, "c": 7.304, "beta": 90.68}, "sites": [["Hf", "1a", 0, 0, 0], ["Zr", "1b", 0.0675, 0.5, 0.3739], ["Ti", "1a", 0.5098, 0, 0.8649], ["Ni", "1a", 0.4009, 0, 0.2408], ["Ni", "1a", 0.905, 0, 0.6259], ["Ni", "1b", 0.6904, 0.5, 0.1206], ["Pd", "1b", 0.1746, 0.5, 0.7474], ["As", "1a", 0.3257, 0, 0.5543], ["As", "1a", 0.7647, 0, 0.3154], ["As", "1b", 0.313, 0.5, 0.068], ["As", "1b", 0.7677, 0.5, 0.7886]], "relaxed_in": "r²SCAN", "starting_structure": "a calculated one from the Open Quantum Materials Database"}, "ground_state": {"method": "r²SCAN", "program": "our DFT code", "energy_above_hull_meV_per_atom": 37, "magnetic_order": "none"}, "notes_on_the_results": {"notes": ["Part of Hf 5d lies far down, among the s bands, which pull its lower mark down to −8.5 eV, so that isn't given as a value.", "Within 1.5 eV of the Fermi level the density of states, per eV and atom and averaged over about 0.1 eV, is highest (1.07) at the lower end of that range. Within 1.5 eV of the Fermi level it is lowest (0.13) at −0.05 eV.", "The remaining notes are on the crystal's structure and ground state.", "The ground state's bands, in r²SCAN, touch or overlap only slightly, and that functional can close a real gap."]}, "run_times": {"this_property": ["Our DFT code, r²SCAN single point with density of states (11 atoms, 300 k-points, 1,683-point k-mesh for the density of states): 3.5 min on 16 vCPUs (Intel Xeon)."]}}